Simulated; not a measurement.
{"formula": "Nb2Ni2Sn", "space_group": "Cmmm", "property": "relaxed structure and formation energy", "method": {"name": "r²SCAN", "program": "dft", "known_error": "On alloys and other crystals with few anions or none in our tests, it missed measured formation enthalpies by 0.05 eV per atom and volumes by 1.5% on average. Its competing phases and elements may have used any of our builds. Put on one zero, their energies agreed within 0.13 meV per atom in nine of ten, but about one magnetic run in fifty ended in another state."}, "notes": ["A learned potential took the relaxation's first steps, and DFT finished it. No distortion of lower symmetry was looked for, except any that an order of spins or orbitals brings, so the crystal may be unstable against one.", "The values with spin–orbit coupling rest on a further run, with no atom moved. All the others leave it out.", "The hull is built from a list of measured and predicted phases of these elements, in the same method. Most of those were relaxed by a learned potential and then loosely by DFT, which in a few left the potential's cell as it was.", "In our tests the cohesive energies of 22 transition metals missed by 0.4 eV per atom on average, and a compound carries its elements' errors in proportion.", "The states at the Fermi level are averaged over about 0.1 eV.", "The formation energy is relative to bcc Nb, ferromagnetic fcc Ni and grey Sn.", "r²SCAN puts grey tin, the reference for Sn, about 0.1 eV per atom too far below white tin, the metal (against the real difference in Mehl et al., arXiv:2010.07168). So a metal's formation energy can be about 0.1 eV too high for each Sn atom, as our fit to measured intermetallics also finds, with a wide scatter. That changes its energy above the hull only where elemental Sn is a competing phase."], "structure": {"cell": {"a": 4.173, "b": 12.773, "c": 2.903}, "sites": [["Nb", "4i", 0, 0.131, 0], ["Ni", "4j", 0, 0.2996, 0.5], ["Sn", "2c", 0.5, 0, 0.5]], "relaxed_in": "r²SCAN", "before_relaxation": {"source": "a calculated one from the Alexandria database", "space_group": "Cmmm", "cell": {"a": 4.208, "b": 12.871, "c": 2.928}, "sites": [["Nb", "4i", 0, 0.1299, 0], ["Ni", "4j", 0, 0.2996, 0.5], ["Sn", "2c", 0.5, 0, 0.5]]}}, "values": {"formation_energy_eV_per_atom": -0.192, "energy_above_hull_meV_per_atom": 79, "cohesive_energy_eV_per_atom": 5.28, "band_gap_eV": 0.0, "states_at_fermi_level_per_eV_per_atom": 0.58, "unenhanced_sommerfeld_coefficient_mJ_per_K2_per_mol_of_atoms": 1.37, "density_g_per_cm3": 9.06, "volume_Å3_per_atom": 15.47, "magnetic_order": "none", "formation_energy_with_spin_orbit_eV_per_atom": -0.193, "band_gap_with_spin_orbit_eV": 0.0, "states_at_fermi_level_with_spin_orbit_per_eV_per_atom": 0.59, "dimensions_of_bonding": 3, "is_polar": false, "nearest_neighbours_Å": {"Ni–Ni": 2.44, "Ni–Sn": 2.56, "Nb–Ni": 2.6}, "neighbours": {"Nb": "6 Ni (2 at 2.60 and 4 at 2.69 Å), 3 Nb (2 at 2.90 and 1 at 3.35 Å) and 4 Sn at 3.04 Å", "Ni": "4 Ni (2 at 2.44 and 2 at 2.90 Å), 1 Sn at 2.56 Å and 6 Nb (2 at 2.60 and 4 at 2.69 Å)", "Sn": "2 Ni at 2.56 Å (180° apart), 2 Sn at 2.90 Å and 8 Nb at 3.04 Å [cuboctahedron]"}, "lowest_mixture_of_other_formulas": [{"formula": "Nb4Ni5Sn5", "space_group": "I-4", "share_of_atoms": 0.368, "formation_energy_eV_per_atom": -0.295, "structure_is_from": "OQMD"}, {"formula": "NbNi3", "space_group": "Pmmn", "share_of_atoms": 0.358, "formation_energy_eV_per_atom": -0.281, "structure_is_from": "the Materials Project"}, {"formula": "Nb3Sn", "space_group": "Pm-3n", "share_of_atoms": 0.274, "formation_energy_eV_per_atom": -0.226, "structure_is_from": "the Materials Project"}], "energy_above_that_mixture_meV_per_atom": 79}, "notes_on_the_results": {"notes": ["Another structure of this formula, one built by analogy with a form of Zr₂Ni₂Sn, in space group P4_2/mnm, lies 62 meV per atom below the crystal. That structure has a formation energy of −0.255 eV per atom and 15.3 Å³ per atom, and is listed with 20 atoms in its primitive cell. On its own mesh of k-points, that structure's gap is zero in r²SCAN.", "No lower state came from starting with parallel or opposed spins."]}, "run_times": {"relaxation_and_ground_state": ["The learned potential PET-OMat, first guess at the structure, which DFT may not use (5 atoms): 8 s on 4 vCPUs (AMD EPYC).", "r²SCAN single point, 10 runs: from 6 s (5 atoms, 384 k-points, light settings) to 36 s (10 atoms, 192 k-points, spin-polarised, light settings) on 4 vCPUs (Intel Xeon), summing to 3.0 min.", "r²SCAN single point (10 atoms, 192 k-points, spin-polarised, light settings): 13 s on 16 vCPUs (Intel Xeon).", "r²SCAN relaxation (5 atoms, 486 k-points, 6 steps): 12 s on 4 vCPUs (Intel Xeon).", "r²SCAN single point with band energies (5 atoms, 560 k-points, bands at 432 k-points): 18 s on 4 vCPUs (Intel Xeon).", "r²SCAN single point with density of states (5 atoms, 256 k-points, 2,048-point k-mesh for the density of states): 19 s on 4 vCPUs (Intel Xeon).", "r²SCAN+SOC single point with density of states (5 atoms, 256 k-points, 2,048-point k-mesh for the density of states): 23 s on 16 vCPUs (Intel Xeon).", "Together these used 26 vCPU-minutes."]}}